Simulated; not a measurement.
{"formula": "V4CH3", "space_group": "R-3m", "property": "optical response and colour of a metal", "method": {"name": "r²SCAN", "program": "dft", "known_error": "In our tests on 21 metals, its reflectance near 633 nm missed the measured one by 4 percentage points in the median, but by 19 to 28 in copper, TiN and AuAl₂, and in an earlier test by 38 in VN."}, "notes": ["The spectrum is that of independent particles, without local fields or spin–orbit coupling. The free electrons' damping isn't calculated, but taken as 0.1 eV. The transitions between bands are smeared by 0.1 eV, and their lifetimes, which would smooth peaks and dips, are left out.", "A reflectance is a flat surface's at normal incidence, and the colour is that of its mirror reflection in daylight. They and ε are means over polarisations. The film is free-standing and has that mean ε, and the sunlight is AM1.5G. The sphere is far smaller than the wavelength, and a value for a range is a mean over photon energy. The dip is the lowest clear local minimum from 390 to 750 nm, and its place is only rough.", "These are the figures of the magnetic order that is given, and can change much with that order. The plasma energy and colour can be far off if the moments are false.", "The lowest plasmon is taken as the first energy at which ε₁ rises through zero with an ε₂ under 2, or under 5 if that zero is sharp. The strongest peak of energy loss can lie far higher. Over 8 eV ε₁ often grazes zero, so the plasmon can be many eV wide, and another zero could have counted. Its energy hasn't been tested against measurement."], "caution": "The crystal's structure or ground state is in some doubt; see the notes after the results.", "values": {"unscreened_plasma_energy_of_free_electrons_eV": 3.23, "least_unscreened_plasma_energy_over_polarisations_eV": 2.62, "polarisation_of_plasmon_and_onset": "across c", "lowest_plasmon_eV": 13.21, "interband_onset_eV": null, "reflectance_percent": {"450 nm": 55, "550 nm": 56, "633 nm": 58, "650 nm": 58}, "permittivity_at_633_nm": {"ε1": -2.6, "ε2": 23}, "dip_in_reflectance": {"wavelength_nm": 490, "reflectance_percent": 54}, "interband_ε2": {"0.5 eV": 82, "0.75 eV": 66, "1 eV": 57, "1.25 eV": 43, "1.5 eV": 33, "2 eV": 22, "3 eV": 18, "5 eV": 7.1}, "plasmonic_quality_−ε1/ε2_at_633_nm": 0.12, "colour_CIELAB": {"L*": 79, "a*": 2, "b*": 1, "C*": 2}, "sunlight_absorbed_by_an_opaque_piece_percent": 38, "daylight_through_a_10_nm_film_percent": 21, "width_of_hyperbolic_range_eV": 0.0, "absorption_of_a_small_sphere_in_water_um2_per_um3": {"400 to 700 nm": 13, "700 to 1350 nm": 3.9}, "mean_interband_ε2_from_800_to_2500_nm": 55}, "structure": {"cell": {"a": 2.86, "c": 27.151}, "sites": [["V", "6c", 0, 0, 0.1265], ["V", "6c", 0, 0, 0.3748], ["C", "3a", 0, 0, 0], ["H", "3b", 0, 0, 0.5], ["H", "6c", 0, 0, 0.247]], "relaxed_in": "r²SCAN", "starting_structure": "a calculated one, made by putting other elements into a structure from the Materials Project or the Crystallography Open Database and relaxing it with the learned potential PET-OMat"}, "ground_state": {"method": "r²SCAN", "program": "dft", "energy_above_hull_meV_per_atom": 67, "magnetic_order": "ferromagnetic", "kind_of_order_is_decided_in_this_method": false}, "notes_on_the_results": {"notes": ["The free electrons' plasma energy is 3.23 eV (3.5 across c and 2.6 along c). The plasmon is given for light polarised across c, where the crystal conducts best. That polarisation's ε₁ first rises through zero at 0.70 eV, but with an ε₂ of 55 that is too damped to count as a plasmon. The lowest zero that is sharp, or has little loss, is the plasmon at 13.21 eV.", "For light polarised across c, the ε₂ of the transitions between bands is already over 1 at 0.3 eV, the lowest energy that is looked at, so no onset is given. A clear window, in which it stays under 1 just above the plasmon, is looked for only where the plasmon lies under 5 eV.", "At 633 nm, depending on the polarisation, it reflects 60% across c and 55% along c, a contrast of 5 points.", "The absorption of a small sphere of it in water has no strong, clear peak between 0.5 and 5 eV, but rises to 66 μm² per μm³ by 5 eV. The sphere's plasmon needs ε₁ near −3.5 and a small ε₂.", "From 5.72 eV to 6.56 eV, ε₁ is negative for one polarisation and positive for another, and that is the widest of several such stretches. But to count as hyperbolic it has to be larger in size than ε₂ in both, and no such range is 0.05 eV wide. Within that stretch it comes nearest at 6.08 eV, where ε is 0.69 + 6.0i across c and −0.63 + 5.4i along c.", "The remaining notes are on the crystal's structure and ground state.", "Another structure of this formula, one from Alexandria in space group P2/c, lies 8 meV per atom below the crystal.", "The magnetic order is undecided, since the lowest states are too close to rank with confidence. DFT often gives a metal weak moments that the real one lacks, so this one's may not be real."]}, "run_times": {"this_property": ["r²SCAN single point with independent-particle optics (8 atoms, 1,568 k-points, 76 bands, k·p interpolation between the k-points, spin-polarised): 3.2 min on 4 vCPUs (Intel Xeon)."]}}